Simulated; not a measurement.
{"material": "I4/mmm SrGa₄(112) on Fm-3m YP(100)", "family": "joints between two conductors", "design": {"substrate": "YP", "film": "SrGa4", "fit": 1}, "method": "One abrupt interface between two stoichiometric slabs in vacuum, at 0 K, with the film strained to the substrate. Indices are on the axes of each space group's standard setting. Each crystal was relaxed beforehand in r²SCAN+rVV10 in VASP. The learned potential PET-MAD ranked its faces and endings, and with D3 chose the arrangement, and but for magnetic metals and some other magnets set the film's thinning and inner displacements and each slab's far face, which DFT holds as they are. r²SCAN+rVV10 in our DFT code (PAW, 480 eV, dipole correction) relaxed up to 6 Å on each side of the interface, and the same atoms of each slab alone, for up to three pairs of endings. The values are those of the pair with the highest work of separation less the cost of its two cuts, which is the potential's less what the bare slabs gain in DFT.", "check_against_measurements": {"summary": "The works were compared with published values for 30 pairs. The 6 pairs of solid elements, whose values rest on estimated surface energies, were 0.27 J/m² off (root mean square), but the 24 of a metal on a carbide, nitride or boride, mostly measured as liquid drops and then raised by 28% (the median by which the solid metals' calculated surface energies exceed their liquids' measured surface tensions), were 1.3 J/m² too high on average, and their differences hardly beat predicting none (1.15 against 1.26 J/m²). The work functions of 41 faces, nearly all of elements, were 0.31 eV off, and 0.11 eV too low on average. Works between other compounds, and the distance, are unchecked. About a fifth of the library was added after this comparison: most of its magnets, ordered alloys and semimetals, every crystal of over 24 atoms, and those with Pr, Nd or a noble gas.", "properties": {"work of separation": {"bar": "missed, with an error in a change of 1.18 J/m², against a bar of 0.45 and 1.44 for predicting no change", "least_change_taken_as_resolved": "1.45 J/m²"}, "contact potential": {"bar": "missed, with an error in a change of 0.41 eV, against a bar of 0.30 and 0.82 for predicting no change", "least_change_taken_as_resolved": "0.45 eV"}}}, "warnings": ["Nothing tests how far the two crystals would react in time, or whether this interface could be grown. Other faces, endings or oxygen contents can give very different values."], "caution": "Some of these results are doubtful; see the notes after them.", "substrate": {"formula": "YP", "space_group": "Fm-3m", "lattice_lengths_A": [5.67, 5.67, 5.67], "face": "(100)", "cells_in_the_ending": 1, "outer_planes_before_relaxing": "YP, YP at 2.8 Å", "on_the_relaxed_bare_face": "each element's outermost atom lies at a depth of 0.0 Å for P and 0.1 Å for Y", "bare_work_function_eV": 4.01}, "film": {"formula": "SrGa4", "space_group": "I4/mmm", "lattice_lengths_A": [4.405, 4.405, 10.643], "face": "(112)", "cells_in_the_ending": 1, "outer_planes_before_relaxing": "Ga, SrGa₂ at 0.6 Å, Ga at 1.3 Å, Ga at 2.7 Å", "on_the_relaxed_bare_face": "each element's outermost atom lies at a depth of 0.0 Å for Ga and 0.4 Å for Sr", "note": "The lattice lengths are the unstrained crystal's, and the bare levels the strained film's.", "bare_work_function_eV": 3.83}, "fit": "2 cells of SrGa₄(112) on 5 of YP(100), with [3-1-1] along [01-3], in 80.4 Å² and 100 atoms; the film is strained by +2.8% and +1.8% in the plane and −1.2% along its normal", "values": {"work_of_separation_J_per_m2": 0.98, "shortest_distance_across_A": 2.49, "contact_potential_eV": -0.18}, "standard_errors": {}, "definitions": {"work_of_separation_J_per_m2": "The energy to part the interface into two relaxed slabs, with the film still strained.", "shortest_distance_across_A": "The shortest distance between an atom of the substrate and one of the film.", "contact_potential_eV": "The film's work function less the substrate's, on the bare faces that join."}, "search": ["the learned potential PET-MAD, with D3's dispersion, relaxed 32 placings, and has a work of separation of 0.96 J/m² for this one", "YP ends, before relaxing and in one cell of its face, in YP, YP at 2.8 Å", "SrGa₄ ends, before relaxing and in one cell of its face, in Ga, SrGa₂ at 0.6 Å, Ga at 1.3 Å, Ga at 2.7 Å"], "other_endings": [], "bonding": "shortest distance across 2.49 Å (Ga–P, the film's atom first); contacts within 1.17 times their covalent radii and 0.7 Å of both atoms' shortest: Ga–P 3.7 per nm² at 2.49–2.55 Å, Ga–Y 7.5 per nm² at 3.08–3.59 Å, Sr–P 2.5 per nm² at 3.11–3.29 Å, Sr–Y 2.5 per nm² at 3.58–3.68 Å", "structure": {"cell_A": [[4.009, 8.018, 0.0], [-8.018, 4.009, 0.0], [0.0, 0.0, 40.32]], "symbols": "Y P Y P Y P Y P Y P Y P Y P Y P Y P Y P Y P Y P Y P Y P Y P Y P Y P Y P Y P Y P Y P Y P Y P Y P Y P Ga Sr Ga Ga Ga Ga Sr Ga Ga Ga Ga Sr Ga Ga Ga Ga Sr Ga Ga Ga Ga Sr Ga Ga Ga Ga Sr Ga Ga Ga Ga Sr Ga Ga Ga Ga Sr Ga Ga Ga Ga Sr Ga Ga Ga Ga Sr Ga Ga Ga", "substrate_atoms": 50, "positions_from_the_learned_potential_A": [[-4.01, 4.01, 7.55], [-2.0, 6.02, 7.44], [-2.0, 6.02, 10.28], [-4.01, 4.01, 10.31], [-4.01, 4.01, 13.13], [-2.0, 6.01, 13.13], [-2.0, 5.97, 15.95], [-4.01, 4.01, 15.94], [-4.06, 3.99, 18.71], [-2.05, 5.95, 18.87], [-4.01, 8.02, 7.55], [-2.0, 10.03, 7.44], [-2.0, 10.02, 10.28], [-4.01, 8.02, 10.31], [-4.01, 8.02, 13.13], [-2.0, 10.02, 13.13], [-2.0, 10.03, 15.91], [-4.0, 8.03, 15.91], [-3.96, 8.07, 18.59], [-2.0, 10.03, 18.71], [-0.0, 0.0, 7.55], [-6.01, 6.02, 7.44], [-6.01, 6.02, 10.28], [-0.0, 0.0, 10.31], [0.0, 0.0, 13.13], [-6.01, 6.01, 13.13], [-6.01, 6.03, 15.96], [0.0, 0.01, 15.95], [-7.97, 4.11, 18.71], [-5.93, 6.1, 18.81], [-0.0, 4.01, 7.55], [2.0, 6.02, 7.44], [2.0, 6.02, 10.28], [-0.0, 4.01, 10.31], [-0.0, 4.01, 13.13], [2.0, 6.01, 13.13], [2.01, 6.02, 15.96], [0.0, 4.01, 16.02], [-0.02, 3.96, 18.86], [2.07, 6.04, 18.89], [-0.0, 8.02, 7.55], [-2.0, 2.01, 7.44], [-2.0, 2.01, 10.28], [-0.0, 8.02, 10.31], [-0.0, 8.02, 13.13], [-2.0, 2.0, 13.13], [-2.01, 2.0, 15.97], [-0.01, 7.99, 15.98], [-0.05, 7.97, 18.74], [-2.08, 1.95, 18.82], [-5.37, 3.89, 32.88], [-5.07, 7.32, 32.48], [0.38, 1.0, 32.46], [-2.5, 9.64, 32.45], [3.09, 6.71, 32.07], [-1.49, 8.5, 30.27], [-5.44, 3.85, 29.67], [-3.92, 9.41, 29.84], [3.11, 8.33, 29.82], [0.68, 9.25, 29.14], [-4.01, 10.99, 27.74], [-1.98, 8.35, 27.09], [1.55, 7.81, 27.1], [-5.51, 8.88, 27.07], [-5.96, 3.7, 26.43], [-4.62, 7.45, 25.04], [-4.58, 10.79, 24.41], [-1.04, 10.4, 24.35], [-6.02, 5.2, 24.32], [-2.43, 8.26, 23.92], [-5.16, 3.84, 22.06], [-2.83, 1.5, 21.82], [0.44, 0.89, 21.76], [-2.36, 9.66, 21.18], [3.11, 6.49, 21.15], [0.65, 5.89, 32.88], [0.94, 9.33, 32.48], [-1.63, 7.02, 32.46], [-0.5, 3.63, 32.45], [-2.92, 4.7, 32.07], [0.51, 2.49, 30.27], [0.58, 5.86, 29.67], [-1.92, 3.4, 29.84], [-2.9, 6.32, 29.82], [-5.34, 7.24, 29.14], [-2.01, 4.97, 27.74], [0.02, 2.33, 27.09], [-4.47, 5.8, 27.1], [-3.51, 2.87, 27.07], [0.05, 5.7, 26.43], [-2.61, 1.45, 25.09], [-2.52, 4.87, 24.39], [0.94, 4.33, 24.39], [-0.03, 7.35, 24.4], [-0.45, 2.11, 23.92], [0.87, 6.0, 22.26], [-5.1, 7.15, 21.83], [-1.44, 7.26, 21.79], [-0.33, 3.68, 21.88], [-2.46, 5.0, 21.19]], "relaxed_positions_A": [[-4.01, 4.01, 7.55], [-2.0, 6.02, 7.44], [-2.0, 6.02, 10.28], [-4.01, 4.01, 10.31], [-4.01, 4.01, 13.13], [-2.0, 6.01, 13.13], [-2.01, 5.98, 15.94], [-4.02, 4.01, 15.96], [-4.08, 4.01, 18.71], [-2.06, 5.96, 18.88], [-4.01, 8.02, 7.55], [-2.0, 10.03, 7.44], [-2.0, 10.02, 10.28], [-4.01, 8.02, 10.31], [-4.01, 8.02, 13.13], [-2.0, 10.02, 13.13], [-2.0, 10.03, 15.9], [-4.0, 8.03, 15.92], [-3.99, 8.07, 18.6], [-2.03, 10.05, 18.71], [-0.0, 0.0, 7.55], [-6.01, 6.02, 7.44], [-6.01, 6.02, 10.28], [-0.0, 0.0, 10.31], [0.0, 0.0, 13.13], [-6.01, 6.01, 13.13], [-6.02, 6.04, 15.95], [-0.01, 0.02, 15.95], [-8.0, 4.12, 18.7], [-5.95, 6.11, 18.83], [-0.0, 4.01, 7.55], [2.0, 6.02, 7.44], [2.0, 6.02, 10.28], [-0.0, 4.01, 10.31], [0.0, 4.01, 13.13], [2.0, 6.01, 13.13], [2.0, 6.03, 15.95], [-0.0, 4.02, 16.02], [-0.02, 3.98, 18.86], [2.06, 6.07, 18.9], [-0.0, 8.02, 7.55], [-2.0, 2.01, 7.44], [-2.0, 2.01, 10.28], [-0.0, 8.02, 10.31], [0.0, 8.02, 13.13], [-2.0, 2.0, 13.13], [-2.02, 2.01, 15.97], [-0.02, 8.0, 15.98], [-0.07, 7.99, 18.73], [-2.1, 1.97, 18.85], [-5.36, 3.87, 32.94], [-5.07, 7.3, 32.53], [0.38, 0.98, 32.52], [-2.5, 9.63, 32.5], [3.1, 6.69, 32.13], [-1.48, 8.48, 30.33], [-5.43, 3.83, 29.72], [-3.92, 9.39, 29.89], [3.12, 8.31, 29.88], [0.68, 9.23, 29.19], [-4.01, 10.97, 27.79], [-1.98, 8.33, 27.14], [1.55, 7.79, 27.15], [-5.51, 8.86, 27.13], [-5.96, 3.68, 26.49], [-4.6, 7.45, 25.09], [-4.56, 10.79, 24.46], [-0.99, 10.37, 24.42], [-6.01, 5.22, 24.4], [-2.43, 8.25, 23.92], [-5.13, 3.82, 22.14], [-2.81, 1.47, 21.84], [0.46, 0.8, 21.77], [-2.32, 9.69, 21.16], [3.12, 6.42, 21.13], [0.65, 5.87, 32.94], [0.95, 9.31, 32.53], [-1.62, 7.0, 32.52], [-0.49, 3.61, 32.5], [-2.92, 4.69, 32.13], [0.52, 2.47, 30.33], [0.58, 5.84, 29.72], [-1.91, 3.38, 29.89], [-2.9, 6.3, 29.88], [-5.33, 7.22, 29.19], [-2.0, 4.96, 27.79], [0.03, 2.31, 27.14], [-4.46, 5.78, 27.15], [-3.5, 2.85, 27.13], [0.06, 5.68, 26.49], [-2.59, 1.43, 25.13], [-2.5, 4.84, 24.44], [0.95, 4.29, 24.44], [-0.03, 7.36, 24.43], [-0.42, 2.1, 23.92], [0.89, 5.99, 22.29], [-5.13, 7.11, 21.85], [-1.39, 7.27, 21.79], [-0.33, 3.68, 21.91], [-2.44, 5.0, 21.2]], "largest_force_eV_per_A": 0.015}, "notes_on_the_results": {"warnings": ["YP has few states at its Fermi level, which its faces, strain or doping can therefore move, and it's calculated without spin–orbit coupling."]}, "run_times": ["structure search with the learned potential PET-MAD and D3 (100 atoms): 143 s on 16 vCPUs (Intel Xeon).", "r²SCAN+rVV10 relaxation of a slab in our DFT code, 3 runs (50 to 100 atoms): 24 to 169 s each on 16 vCPUs (AMD EPYC).", "r²SCAN+rVV10 single point of a slab in our DFT code (100 atoms): 375 s on 60 vCPUs (Intel Xeon).", "r²SCAN+rVV10 single point of a slab in our DFT code, 2 runs (50 atoms): 212 to 320 s each on 16 vCPUs (AMD EPYC, Intel Xeon)."]}